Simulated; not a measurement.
{"material": "amorphous SiO₂/largely crystalline HfO₂ with an oxide layer of 75% P and 25% Nb", "family": "dipole layers between amorphous silica and largely crystalline hafnia", "design": {"dopant": "Nb", "codopant": "P", "share": 75}, "added_cations_1e14_per_cm2": {"Nb": 1.81, "P": 5.44}, "method": "Learned potentials made this structure. NEP89 quenched the two films, and PET-MAD relaxed them, and then, with every mass set to 25 u, melted the middle of the stack at 5000 K, held it at 3200 K for 4.5 ps, cooled it to 1400 K in 9 ps and then to 100 K, and relaxed it. r²SCAN at 500 eV (PAW, Γ point, dipole correction) then relaxed it for up to 12 steps, towards 0.12 eV/Å. Atoms tagged 0 stayed where the potentials put them, and those tagged 2 moved as one body. The undoped stacks' and crystalline oxides' values were calculated beforehand in the DFT code, with the same PAW files. A threshold shift is the vacuum step of a blank, which is the same stack with a layer of HfO₂, less this stack's. Each film's order is measured by the strongest Bragg peak of its outermost 12 cations, which is 1 in a perfect crystal. With only that many atoms, even a glass has a sizeable peak by chance. They are mostly atoms that are held during the melt, so either film can be less ordered nearer the layer. A cell counts only if a chain of bonds to oxygen joins the silica to the hafnia. By our own rule, a bond is within 1.25 times the sum of two covalent radii, or 3.1 Å for Ag, Cd, Hg, Tl, Pb, Bi and Po. This test wasn't applied to the blank's cells, or to those of the check against measurements. In trials with P alone, no chain of bonds joined the silica to the hafnia in 3 of 16 cells. The shift of such a cell is that of two separate faces with the oxide between them, and not of a bonded gate stack.", "check_against_measurements": "This method missed its check: for six elements, differences between mean shifts were 0.32 V off, where 0.25 was allowed and predicting no change gives 0.44. That supports a large change's direction, and not its size. The other quantities are unchecked. No measured shift was compared for Nb. No measured shift was compared for P.", "limits": "There is no silicon channel, gate metal or fixed charge, and the layer was put at the interface by hand. The potentials have no explicit long-range electrostatics. PET-MAD's energies favour large dipoles more than r²SCAN's do, so it probably exaggerates differences between layers. The slab's free faces can set its gap. The melt's height is fixed by an assumed volume for each oxide, which the added thickness mostly repeats.", "zero_of_the_shifts": "The blank only adds HfO₂ to HfO₂, which should shift nothing, yet its vacuum step lies 0.26 ± 0.05 V from that of the stack with no layer, for an unknown cause. So the zero of these shifts is unsure by about that much, and those from the blank were mostly more negative than the measured ones.", "threshold_shift_of_all_cells_V": {"mean": -0.595, "standard_error": 0.086, "cells": 114, "mean_from_the_stack_with_no_layer": -0.318}, "r2SCAN": {"vacuum_step_hafnia_less_silica_eV": -0.649, "slab_gap_eV": 2.836, "highest_filled_state_shares": {"O": 0.95, "Si": 0.0, "Hf": 0.05, "Nb": 0.0, "P": 0.0}, "lowest_empty_state_shares": {"O": 0.31, "Si": 0.03, "Hf": 0.0, "Nb": 0.66, "P": 0.0}, "threshold_shift_V": -0.641, "largest_force_left_eV_per_angstrom": 0.109, "dopants": {"Nb": {"effective_coordination_number": 4.45, "oxygen_bond_angstrom": 1.901, "share_of_its_oxygens_on_Si": 0.6, "share_of_its_oxygens_on_Hf": 0.2}, "P": {"effective_coordination_number": 3.89, "oxygen_bond_angstrom": 1.537, "share_of_its_oxygens_on_Si": 0.09, "share_of_its_oxygens_on_Hf": 0.68}}, "strongest_Bragg_peak_of_the_outermost": {"Hf": 1.0, "Si": 0.69}, "fewest_bonds_to_cut_to_part_the_films": 3, "Si_O_Si_bridges": 44, "oxygens_on_one_Si": 8, "O_O_bonds": 0}, "structure_from_the_learned_potentials": {"cell_angstrom": [10.5, 10.5, 30.0], "elements": "O Si O Si O O O Si Si Si Si O O O O O O O Si O O O O O O O O Si Si O O O Si Si Si Si O O O O O Si O Si Si O O Si O O O Si Si Si O O Si O O O O O O O O O O Si Si O O Si O O O Hf Hf O O O O Hf Hf O O Hf O O O Hf Hf O Hf O O O O O O Hf Hf Hf O Hf Hf O O O O O O O O O Hf Hf Hf O O O O Hf Hf O O O Hf O O Hf O Hf Hf O Hf O O O O Hf O O O O O O O Nb O O P P Nb P O P O O P O O O O O O O O O O O O P", "tags": "0001110010001000011100110010001011000011000011100001111111001111101111101221112211222212211111211122221112111111111222212222221111212121221222221111111111111111111111111111", "positions_angstrom": [[5.39, 8.342, 5.663], [2.246, 3.444, 5.747], [2.34, 6.485, 7.731], [7.633, 0.485, 11.931], [9.065, 5.528, 10.352], [7.707, 7.403, 11.753], [1.194, 2.421, 5.029], [0.856, 8.887, 6.245], [7.785, 4.7, 9.843], [4.861, 2.137, 6.361], [2.404, 6.354, 6.102], [0.125, 1.775, 7.354], [9.605, 8.874, 10.046], [1.341, 10.381, 5.808], [5.27, 7.155, 7.979], [6.27, 3.005, 6.373], [5.158, 4.375, 8.222], [5.606, 2.494, 10.132], [2.466, 2.244, 10.702], [5.466, 6.062, 12.498], [3.773, 2.955, 5.454], [7.704, 4.504, 8.257], [1.572, 2.693, 11.95], [4.951, 3.312, 12.532], [3.962, 6.274, 5.733], [1.108, 8.76, 7.843], [2.111, 7.969, 10.227], [6.443, 4.4, 7.226], [5.823, 9.786, 6.277], [7.312, 9.922, 5.688], [7.756, 0.127, 10.326], [1.628, 7.661, 5.507], [5.804, 4.575, 13.129], [8.425, 3.289, 12.186], [0.986, 2.712, 8.334], [5.941, 8.342, 8.834], [6.418, 5.698, 6.234], [5.719, 9.681, 7.905], [6.067, 0.834, 12.178], [3.684, 6.825, 19.934], [4.353, 1.982, 7.913], [0.433, 1.247, 5.851], [5.031, 0.62, 5.803], [8.786, 10.09, 6.24], [1.481, 8.295, 11.717], [5.5, 8.008, 10.402], [8.316, 9.76, 12.756], [1.553, 7.498, 8.744], [9.752, 8.802, 5.978], [9.444, 0.815, 5.389], [1.853, 4.984, 5.412], [5.088, 1.977, 11.591], [0.065, 5.258, 9.861], [6.265, 6.816, 11.274], [0.576, 9.591, 11.958], [3.625, 1.294, 11.327], [0.88, 4.082, 12.339], [8.041, 3.298, 10.61], [0.121, 3.906, 8.982], [8.699, 10.322, 7.856], [7.542, 8.268, 8.889], [6.5, 5.552, 10.284], [7.358, 4.208, 12.953], [0.277, 6.588, 9.031], [1.525, 1.702, 9.503], [2.088, 3.343, 7.346], [3.256, 3.477, 9.931], [8.402, 9.599, 9.238], [4.574, 3.12, 9.044], [1.114, 5.077, 11.087], [9.831, 3.902, 12.621], [5.295, 6.881, 6.377], [9.344, 4.739, 19.637], [7.848, 0.544, 24.967], [7.519, 9.294, 23.153], [2.769, 3.193, 19.001], [7.363, 7.894, 19.665], [8.487, 9.655, 20.506], [10.288, 0.549, 24.916], [4.991, 9.3, 22.957], [10.239, 6.225, 17.132], [10.378, 2.364, 20.751], [1.157, 4.044, 23.442], [2.596, 4.043, 24.968], [5.038, 7.548, 24.915], [8.993, 5.794, 24.542], [6.165, 9.14, 16.142], [7.847, 4.044, 24.971], [2.27, 2.294, 23.154], [2.796, 1.039, 16.134], [7.395, 3.902, 19.126], [6.264, 0.734, 21.306], [5.218, 5.742, 20.849], [0.616, 0.54, 21.158], [2.597, 0.543, 24.968], [7.681, 7.665, 17.578], [8.521, 2.32, 20.207], [1.058, 7.584, 21.317], [7.52, 2.295, 23.155], [3.742, 5.793, 24.543], [3.743, 9.292, 24.542], [6.407, 4.045, 23.443], [2.347, 7.488, 17.932], [7.343, 0.571, 19.6], [10.363, 9.16, 20.784], [2.269, 9.294, 23.154], [0.347, 9.288, 18.652], [3.408, 2.49, 17.289], [6.158, 2.234, 19.182], [0.855, 4.024, 21.383], [3.327, 1.674, 20.054], [6.324, 4.006, 21.287], [8.477, 3.636, 17.475], [6.634, 5.83, 19.393], [5.009, 2.295, 20.876], [1.156, 0.544, 23.443], [8.993, 2.294, 24.544], [10.288, 4.049, 24.912], [10.242, 2.301, 22.958], [0.762, 2.905, 18.937], [7.848, 7.544, 24.968], [1.157, 7.544, 23.44], [8.993, 9.294, 24.543], [2.597, 7.542, 24.966], [10.241, 9.303, 22.956], [10.241, 5.803, 22.957], [0.03, 5.868, 20.844], [3.11, 4.784, 15.504], [2.16, 10.093, 14.6], [0.68, 7.814, 16.847], [2.27, 5.793, 23.154], [10.209, 4.328, 17.762], [6.407, 7.544, 23.442], [6.404, 9.486, 18.992], [6.406, 0.543, 23.442], [9.262, 7.336, 20.269], [7.52, 5.793, 23.156], [10.288, 7.549, 24.913], [3.979, 4.133, 20.353], [3.742, 2.293, 24.544], [4.992, 2.3, 22.96], [5.037, 4.048, 24.915], [5.038, 0.546, 24.914], [4.991, 5.803, 22.958], [4.719, 0.521, 15.188], [5.929, 4.106, 17.475], [7.587, 7.325, 15.045], [4.89, 5.026, 16.417], [3.735, 9.762, 16.963], [1.509, 5.577, 19.326], [10.316, 10.37, 17.597], [2.776, 6.341, 18.828], [9.326, 8.433, 11.841], [1.961, 3.91, 15.05], [1.031, 0.722, 17.165], [4.744, 9.649, 15.828], [5.57, 6.795, 16.552], [1.51, 4.626, 13.736], [6.896, 7.65, 16.288], [2.365, 2.474, 14.729], [1.752, 7.683, 15.115], [6.265, 7.466, 21.305], [2.691, 8.242, 12.852], [4.138, 8.546, 14.794], [8.461, 1.728, 12.531], [9.145, 0.626, 18.152], [10.01, 9.418, 16.411], [5.582, 4.638, 14.724], [0.846, 3.888, 16.086], [0.27, 7.22, 12.179], [3.469, 5.228, 17.994], [2.608, 8.688, 14.338]]}, "structure_after_r2SCAN": {"cell_angstrom": [10.5, 10.5, 30.0], "elements": "O Si O Si O O O Si Si Si Si O O O O O O O Si O O O O O O O O Si Si O O O Si Si Si Si O O O O O Si O Si Si O O Si O O O Si Si Si O O Si O O O O O O O O O O Si Si O O Si O O O Hf Hf O O O O Hf Hf O O Hf O O O Hf Hf O Hf O O O O O O Hf Hf Hf O Hf Hf O O O O O O O O O Hf Hf Hf O O O O Hf Hf O O O Hf O O Hf O Hf Hf O Hf O O O O Hf O O O O O O O Nb O O P P Nb P O P O O P O O O O O O O O O O O O P", "tags": "0001110010001000011100110010001011000011000011100001111111001111101111101221112211222212211111211122221112111111111222212222221111212121221222221111111111111111111111111111", "positions_angstrom": [[5.39, 8.342, 5.663], [2.246, 3.444, 5.747], [2.34, 6.485, 7.731], [7.675, 0.541, 11.91], [9.077, 5.568, 10.334], [7.715, 7.438, 11.761], [1.194, 2.421, 5.029], [0.856, 8.887, 6.245], [7.799, 4.728, 9.84], [4.861, 2.137, 6.361], [2.404, 6.354, 6.102], [0.125, 1.775, 7.354], [9.577, 8.863, 10.09], [1.341, 10.381, 5.808], [5.27, 7.155, 7.979], [6.27, 3.005, 6.373], [5.158, 4.375, 8.222], [5.634, 2.486, 10.108], [2.487, 2.294, 10.72], [5.49, 6.084, 12.499], [3.773, 2.955, 5.454], [7.704, 4.504, 8.257], [1.634, 2.803, 11.971], [5.009, 3.346, 12.49], [3.962, 6.274, 5.733], [1.108, 8.76, 7.843], [2.104, 7.993, 10.216], [6.443, 4.4, 7.226], [5.823, 9.786, 6.277], [7.312, 9.922, 5.688], [7.773, 0.173, 10.306], [1.628, 7.661, 5.507], [5.852, 4.596, 13.114], [8.492, 3.348, 12.182], [0.986, 2.712, 8.334], [5.941, 8.342, 8.834], [6.418, 5.698, 6.234], [5.719, 9.681, 7.905], [6.105, 0.865, 12.166], [4.087, 7.133, 19.935], [4.353, 1.982, 7.913], [0.433, 1.247, 5.851], [5.031, 0.62, 5.803], [8.786, 10.09, 6.24], [1.524, 8.404, 11.713], [5.502, 8.026, 10.4], [8.352, 9.818, 12.733], [1.553, 7.498, 8.744], [9.752, 8.802, 5.978], [9.444, 0.815, 5.389], [1.853, 4.984, 5.412], [5.117, 1.998, 11.579], [0.068, 5.277, 9.827], [6.279, 6.843, 11.278], [0.565, 9.669, 11.914], [3.643, 1.331, 11.331], [0.943, 4.204, 12.33], [8.083, 3.335, 10.606], [0.121, 3.906, 8.982], [8.699, 10.322, 7.856], [7.542, 8.277, 8.88], [6.517, 5.582, 10.28], [7.419, 4.281, 12.919], [0.26, 6.6, 8.978], [1.537, 1.74, 9.528], [2.088, 3.343, 7.346], [3.285, 3.502, 9.926], [8.407, 9.604, 9.252], [4.589, 3.117, 9.042], [1.134, 5.15, 11.035], [9.898, 3.97, 12.624], [5.295, 6.881, 6.377], [9.708, 5.035, 19.641], [8.273, 0.855, 24.938], [7.945, 9.605, 23.125], [3.129, 3.542, 19.014], [7.758, 8.186, 19.593], [8.888, 9.96, 20.458], [10.714, 0.86, 24.887], [5.416, 9.612, 22.928], [10.644, 6.555, 17.177], [10.76, 2.672, 20.743], [1.583, 4.355, 23.414], [3.022, 4.354, 24.94], [5.463, 7.86, 24.887], [9.419, 6.105, 24.514], [6.329, 9.384, 16.097], [8.273, 4.355, 24.942], [2.696, 2.605, 23.126], [3.066, 1.429, 16.056], [7.761, 4.204, 19.116], [6.659, 1.048, 21.278], [5.634, 6.062, 20.833], [1.02, 0.854, 21.114], [3.023, 0.854, 24.94], [7.873, 7.897, 17.462], [8.916, 2.61, 20.175], [1.442, 7.892, 21.285], [7.945, 2.607, 23.126], [4.168, 6.105, 24.515], [4.168, 9.604, 24.513], [6.833, 4.357, 23.415], [2.692, 7.822, 17.993], [7.722, 0.864, 19.572], [10.762, 9.48, 20.748], [2.695, 9.605, 23.125], [0.704, 9.654, 18.57], [3.682, 2.885, 17.222], [6.533, 2.534, 19.153], [1.261, 4.329, 21.351], [3.7, 2.01, 20.022], [6.739, 4.316, 21.252], [8.818, 3.959, 17.455], [7.013, 6.135, 19.36], [5.403, 2.607, 20.85], [1.582, 0.855, 23.414], [9.419, 2.606, 24.515], [10.714, 4.361, 24.884], [10.668, 2.612, 22.93], [1.133, 3.217, 18.909], [8.274, 7.855, 24.939], [1.583, 7.856, 23.412], [9.418, 9.605, 24.514], [3.023, 7.854, 24.938], [10.667, 9.614, 22.928], [10.666, 6.114, 22.928], [0.407, 6.18, 20.829], [3.22, 5.222, 15.472], [2.428, 10.513, 14.422], [1.047, 8.161, 16.879], [2.695, 6.104, 23.125], [10.547, 4.63, 17.752], [6.832, 7.855, 23.414], [6.788, 9.778, 18.958], [6.832, 0.855, 23.413], [9.687, 7.658, 20.159], [7.946, 6.104, 23.128], [10.714, 7.86, 24.884], [4.394, 4.451, 20.333], [4.168, 2.604, 24.516], [5.418, 2.611, 22.931], [5.463, 4.359, 24.886], [5.464, 0.857, 24.886], [5.416, 6.114, 22.93], [5.007, 0.877, 15.197], [6.243, 4.44, 17.465], [7.818, 7.674, 14.912], [5.109, 5.22, 16.391], [3.888, 10.04, 16.829], [1.913, 5.863, 19.359], [10.611, 10.692, 17.497], [3.148, 6.664, 18.852], [9.352, 8.448, 11.903], [2.156, 4.264, 14.991], [1.292, 1.073, 17.027], [4.95, 9.963, 15.74], [5.804, 6.99, 16.33], [1.626, 4.869, 13.646], [7.105, 7.908, 16.167], [2.675, 2.858, 14.67], [2.024, 8.114, 15.094], [6.711, 7.77, 21.268], [2.806, 8.537, 12.762], [4.378, 8.948, 14.609], [8.508, 1.783, 12.509], [9.43, 0.92, 18.056], [10.305, 9.702, 16.349], [5.65, 4.605, 14.707], [1.021, 4.14, 15.995], [0.369, 7.305, 12.241], [3.812, 5.563, 17.983], [2.824, 9.083, 14.223]]}, "notes_on_the_results": {"note": "This is one small cell. Its step scatters from cell to cell by 0.6 to 1.2 V, depending on the layer, so only the mean of many is a prediction. A state's shares are as the DFT code divides it among the atoms, and another division would give other shares. In 30 of the 114 cells in the mean, cutting 3 bonds or fewer would part the two films. The other 84 have a mean shift of −0.62 ± 0.10 V."}, "run_times": ["melt and quench of 2 cells with the learned potential PET-MAD, 64 runs (172 atoms): 2,128 to 6,033 s each on 4 vCPUs (AMD EPYC, Intel Xeon).", "r²SCAN relaxation, 127 runs (172 atoms): 105 to 955 s each on 16 vCPUs (AMD EPYC, Intel Xeon).", "HSE06 single point, 3 runs (172 atoms): 422 to 523 s each on 16 vCPUs (AMD EPYC, Intel Xeon)."]}